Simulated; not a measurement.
{"formula": "HgAsP", "space_group": "P3m1", "property": "lattice thermal conductivity", "of": {"temperature_K": 600}, "method": {"name": "the phonons' Boltzmann equation by relaxation times, with three-phonon and isotope scattering, and wave-like tunnelling between branches, on forces from r²SCAN+rVV10", "program": "The DFT code and phono3py 4.13, with our own scripts for the force constants", "known_error": "In our tests near 300 K, some in PBEsol, crystals that were too anharmonic for this method or had imaginary modes came out at 0.3 to 4 times the measured value."}, "notes": ["As and P are ordered here on sites with like surroundings, over which a real sample may mix them at random. The conductivity is the ordered model's. Scattering by disorder is left out, so the disordered alloy's may be several times lower, above all where it mixes unlike masses.", "Wavevectors q are in the reciprocal axes of the conventional cell.", "The values leave out spin–orbit coupling.", "The remaining notes are on the crystal's structure and ground state.", "Without spin–orbit coupling, a narrow gap in r²SCAN+rVV10 of a compound of Sb, Te, Hg or Tl can be too wide as well as too narrow."], "caution": "Some of these results are doubtful; see the notes after them.", "structure": {"cell": {"a": 3.414, "c": 7.417}, "sites": [["Hg", "1a", 0, 0, 0], ["As", "1b", "1/3", "2/3", 0.4239], ["P", "1c", "2/3", "1/3", 0.6001]], "relaxed_in": "r²SCAN+rVV10", "starting_structure": "a calculated one from the Alexandria database"}, "values": {"conductivity_W_per_m_K": null}, "ground_state": {"method": "r²SCAN+rVV10", "program": "dft", "energy_above_hull_meV_per_atom": 66, "magnetic_order": "none"}, "notes_on_the_results": {"notes": ["The conductivity isn't settled, since the fitted force constants give imaginary phonons, among them one of 5i cm⁻¹ at q = (1/6, 1/6, 0) (in the Brillouin zone of P3m1), moving the atoms mostly perpendicular to c, with 97% of its kinetic energy on Hg, which may be the fit's error or a real instability.", "With the imaginary modes simply left out, phono3py gives 1.6 W/(m K) at 600 K, as a mean over directions, with principal values from 0.09 to 2.4. That is by relaxation times and tunnelling, and without four-phonon scattering. It may be far off, and counts as no value. In our test in DFT, five real crystals with modes of up to 110i cm⁻¹ came out at 0.3 to 1.9 times their measured conductivities.", "In its harmonic spectrum, by frozen waves, a mode at Γ or on the zone's boundary is too soft, beside the calculation's noise, to be sure of its frequency or that it's real."]}, "run_times": {"this_property": ["Drawing of randomly displaced supercells: 2 s on 4 vCPUs (AMD EPYC).", "r²SCAN+rVV10 single point, 34 runs: from 8 s (27 atoms, 12 k-points) to 19 s (30 atoms, 3×3×3 k-mesh) on 16 vCPUs (AMD EPYC), summing to 6.7 min.", "r²SCAN+rVV10 single point, 98 runs: from 10 s (18 atoms, 10 k-points) to 28 s (27 atoms, 10 k-points) on 4 vCPUs (AMD EPYC), summing to 29 min.", "r²SCAN DFPT permittivity and Born charges with their ground state (3 atoms, 405 k-points, 1,944-point k-mesh for the density and further k-points of its own for the field's response): 2.4 min on 4 vCPUs (AMD EPYC).", "phono3py, harmonic phonons, after a fit of force constants to given forces (3 atoms, 5,819 q-points): 15 s on 16 vCPUs (AMD EPYC).", "phono3py, phonon Boltzmann transport by relaxation times with three-phonon scattering, after a fit of force constants to given forces (3 atoms, 5,819 q-points): 5.5 min on 16 vCPUs (AMD EPYC).", "Together these used 5.4 vCPU-hours."]}}